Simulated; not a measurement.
{"formula": "Y2Cu2O2TeSe", "space_group": "P4mm", "property": "Seebeck coefficient against doping and temperature", "of": {"carriers": "electrons"}, "method": {"name": "Boltzmann equation at a constant relaxation time, on HSE06's bands with spin–orbit coupling, as our own script fitted them to its levels and r²SCAN's", "program": "The DFT code and BoltzTraP2 26.3.1", "known_error": "In our only tests with gaps over 1 eV in r²SCAN, on three oxides and TiCoSb, whose gaps reach 2.2 eV, it fell short of all 14 measured coefficients, typically by a third. Our checks add no k-points between the lines that a note describes, so a value can occasionally be off by several times what they show, above all where many bands cross near an edge, as in a supercell."}, "notes": ["Each mass is that of one parabolic band with as many electrons and the same conductivity or Seebeck coefficient.", "The values without an axis are for grains of all orientations side by side.", "While one sign of carrier conducts, the coefficient depends on how the relaxation time changes with energy, and not on its length. The second set of values has scattering in proportion to the density of states, which in doped crystals missed measurements by more, nearly always falling short, and sometimes had the wrong sign.", "Doping only moves the Fermi level in the static crystal's bands, which is crude at 10²¹ per cm³. Phonon drag and polarons are left out, and whether the crystal can be so doped or so heated isn't calculated.", "The remaining notes are on the crystal's structure and ground state.", "r²SCAN puts Cu's and Ag's filled d levels too high, so such a compound's gap is typically 0.6 to 1.1 eV too narrow, and can close.", "With spin–orbit coupling a gap in r²SCAN is usually too narrow, so it needn't be nearer the real one than the gap without."], "values": {"net_doping_per_cm3": [1e+18, 1e+19, 1e+20, 1e+21], "seebeck_coefficient_microvolt_per_K": {"300 K": [-354, -170, -54, -54], "600 K": [-455, -263, -118, -95], "900 K": [-543, -350, -193, -128]}, "seebeck_coefficient_with_scattering_by_density_of_states_microvolt_per_K": {"300 K": [-304, -124, -18, 17], "600 K": [-390, -198, -42, 39], "900 K": [-449, -254, -79, 28]}, "seebeck_coefficient_by_axis_microvolt_per_K": {"a": {"300 K": [-356, -172, -56, -44], "600 K": [-458, -266, -119, -84], "900 K": [-544, -350, -190, -121]}, "c": {"300 K": [-347, -162, -41, -91], "600 K": [-441, -249, -110, -133], "900 K": [-541, -349, -206, -154]}}, "conductivity_over_relaxation_time_1e18_per_ohm_m_s": {"300 K": [0.082, 0.8, 6.7, 33], "600 K": [0.074, 0.72, 6.1, 33], "900 K": [0.061, 0.6, 5.2, 31]}, "conductivity_over_relaxation_time_by_axis_1e18_per_ohm_m_s": {"a": {"300 K": [0.098, 0.96, 8.4, 40], "600 K": [0.09, 0.89, 7.7, 39], "900 K": [0.075, 0.74, 6.4, 37]}, "c": {"300 K": [0.05, 0.48, 3.3, 21], "600 K": [0.042, 0.4, 3.0, 21], "900 K": [0.033, 0.32, 2.7, 20]}}, "undoped_seebeck_coefficient_microvolt_per_K": {"900 K": -172}, "undoped_seebeck_coefficient_with_scattering_by_density_of_states_microvolt_per_K": {"900 K": -891}, "undoped_seebeck_coefficient_by_axis_microvolt_per_K": {"a": {"900 K": -65}, "c": {"900 K": -960}}, "undoped_conductivity_over_relaxation_time_1e18_per_ohm_m_s": {"900 K": 5.3e-05}, "undoped_conductivity_over_relaxation_time_by_axis_1e18_per_ohm_m_s": {"a": {"900 K": 7e-05}, "c": {"900 K": 1.9e-05}}, "undoped_carriers_of_each_sign_per_cm3": {"900 K": 520000000000000.0}, "fermi_level_above_the_conduction_band_bottom_eV": {"300 K": [-0.04, 0.03, 0.2, 0.45], "600 K": [-0.14, -0.01, 0.17, 0.43], "900 K": [-0.28, -0.09, 0.12, 0.4]}, "conductivity_mass_in_electron_masses": {"300 K": [0.34, 0.35, 0.42, 0.84], "600 K": [0.38, 0.39, 0.46, 0.86], "900 K": [0.46, 0.47, 0.55, 0.9]}, "seebeck_mass_in_electron_masses": {"300 K": [0.34, 0.34, 0.39, 1.8], "600 K": [0.37, 0.38, 0.47, 1.7], "900 K": [0.49, 0.5, 0.65, 1.6]}, "highest_power_factor_over_relaxation_time_1e10_W_per_m_K2_s": {"300 K": 9.7, "600 K": 29, "900 K": 52}, "doping_at_that_power_factor_per_cm3": {"300 K": 1e+21, "600 K": 1e+21, "900 K": 1e+21}, "seebeck_coefficient_at_that_power_factor_microvolt_per_K": {"300 K": -54, "600 K": -95, "900 K": -128}, "with_a_coefficient_of_at_least_100_microvolt_per_K": {"highest_power_factor_over_relaxation_time_1e10_W_per_m_K2_s": {"300 K": 2.4, "600 K": 22}, "doping_at_that_power_factor_per_cm3": {"300 K": 2e+19, "600 K": 6e+20}, "seebeck_coefficient_at_that_power_factor_microvolt_per_K": {"300 K": -127, "600 K": -100}}, "gap_of_these_bands_eV": 1.86}, "structure": {"cell": {"a": 3.929, "c": 9.057}, "sites": [["Y", "1a", 0, 0, 0], ["Y", "1b", 0.5, 0.5, 0.241], ["Cu", "2c", 0.5, 0, 0.6492], ["O", "2c", 0.5, 0, 0.1207], ["Te", "1a", 0, 0, 0.4505], ["Se", "1b", 0.5, 0.5, 0.8176]], "relaxed_in": "r²SCAN", "starting_structure": "a calculated one from the Open Quantum Materials Database"}, "ground_state": {"method": "r²SCAN", "program": "dft", "energy_above_hull_meV_per_atom": 67, "magnetic_order": "none"}, "notes_on_the_results": {"notes": ["The bands are r²SCAN's, corrected by a fit to HSE06's own levels at 40 k-points. Near the edges the fit misses a point that is left out of it by about 5 meV, on average.", "The bands have a gap of 1.86 eV, against a gap of 1.43 eV in r²SCAN with spin–orbit coupling.", "Within 0.3 eV of their bottom, the conduction bands have minima at Γ (one valley).", "The sums count the calculated bands' states within 1.2 eV of the band edges, with BoltzTraP2's limit on the Fermi function's argument (fd._FD_XMAX) set to 60. For the second set, our script finds the mean squared velocity at each energy in bins of 0.005 meV, on up to eight randomly shifted k-meshes.", "BoltzTraP2 interpolated the bands from 900 k-points that symmetry leaves distinct, and misses further points near the edges by about 1 meV. The crystal's lattice planes lie up to 9.1 Å apart, so each k-point near a band edge was put on a line of 16 across the zone, at right angles to those planes. As a check, the sums were repeated with lines of half as many, and with a Fourier series that is smoother from one line to the next, each time with other random shifts. That changes the given tables of Seebeck coefficients and conductivities by 1% or less, with a coefficient's size taken as at least 86 μV/K and at most 500.", "The undoped values hang on the gap, and the coefficient above all on the assumption that electrons and holes have the same relaxation time. At 900 K they hold only for a perfect crystal, since a real one's defects can outnumber so few carriers. At 300 and 600 K so few carriers cross the gap that they aren't given.", "The highest power factor is sought among the dopings of 10¹⁷ to 10²¹ per cm³ that give the coefficient the carriers' own sign, and leave the Fermi level within 0.5 eV of the gap. At 300, 600 and 900 K it is still rising at one of those limits. At 300 and 600 K its coefficient is under 100 μV/K in size, so the carriers' own conduction of heat would leave a poor thermoelectric."]}, "run_times": {"this_property": ["r²SCAN+SOC single point with band energies, 5 runs (8 atoms, 64 k-points): from 16 s (bands at 71 k-points) to 31 s (bands at 82 k-points) on 16 vCPUs (Intel Xeon), summing to 2.1 min.", "r²SCAN+SOC single point with band energies, 2 runs (8 atoms, 64 k-points): 24 s (bands at 4 k-points) and 28 s (bands at 10 k-points) on 4 vCPUs (Intel Xeon).", "Gaussian-process model of a hybrid's correction to the bands, 3 runs: 2 s each on 4 vCPUs (Intel Xeon), summing to 6 s.", "HSE06+SOC single point with band energies, 2 runs (8 atoms, 36 k-points, light settings): 52 s (bands at 12 k-points) and 2.6 min (bands at 18 k-points) on 16 vCPUs.", "r²SCAN+SOC single point with band energies, 4 runs (8 atoms, 64 k-points, bands at 139 k-points): 55 to 79 s each on 16 vCPUs (Intel Xeon), summing to 4.5 min.", "BoltzTraP2, band interpolation and Boltzmann transport, 3 runs (8 atoms, 14 bands): from 20 s (473 irreducible k-points) to 23 s (900 irreducible k-points) on 4 vCPUs (AMD EPYC), summing to 66 s.", "BoltzTraP2, band interpolation and search for valleys (8 atoms, 14 bands, 350 irreducible k-points): 3 s on 4 vCPUs (AMD EPYC).", "Together these used 2.8 vCPU-hours."]}}